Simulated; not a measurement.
{"formula": "CuPdSbS3", "space_group": "P2_12_12_1", "property": "point defect", "of": {"defect": "Cu vacancy"}, "method": {"name": "HSE06 supercell at one k-point, with the atoms held where r²SCAN left them after a search in PBEsol, and corrected for its size", "program": "VASP 6.6.1, with our DFT code for the band gap and the permittivities, and pydefect 0.10.1 for the correction"}, "notes": ["Charges from +1 to −1 were calculated, in a supercell of 96 atoms whose images lie 12.6 Å apart. There, at one mean-value k-point, away from Γ, VASP relaxed six defect structures with PBEsol, and then, with r²SCAN, the best at each charge that the defect held. A relaxation stops, often at its first step in the second functional, once it is predicted to gain under 4 meV more in the first or 8 meV in the second, and that gain is counted. One that runs out of steps may have up to 50 meV left. The size correction (after Kumagai and Oba) uses a static permittivity of 20 to 29 by axis.", "This method can miss carriers that trap themselves on low-spin Co in its oxides, so it may miss one on Pd here, and a shallow level may in truth be deep.", "A shallow level's depth isn't the hybrid's own, since the model takes its mass and permittivity from the study in r²SCAN.", "The remaining notes are on the crystal's structure and ground state.", "r²SCAN puts Cu's and Ag's filled d levels too high, so such a compound's gap is typically 0.6 to 1.1 eV too narrow, and can close."], "caution": "Some of these results are doubtful; see the notes after them.", "structure": {"cell": {"a": 5.013, "b": 7.557, "c": 12.714}, "sites": [["Cu", "4a", 0.0266, 0.1184, 0.4361], ["Pd", "4a", 0.0059, 0.6303, 0.7508], ["Sb", "4a", 0.0417, 0.1241, 0.1278], ["S", "4a", 0.2203, 0.1284, 0.9134], ["S", "4a", 0.2284, 0.6295, 0.9161], ["S", "4a", 0.2491, 0.379, 0.7054]], "relaxed_in": "r²SCAN", "starting_structure": "a calculated one from the Open Quantum Materials Database"}, "values": {"host_band_gap_eV": 1.34, "stable_charges": [0, -1], "transition_levels": [{"charges": "0/-1", "above_valence_band_eV": 0.03, "below_conduction_band_eV": 1.32, "kind": "shallow acceptor"}]}, "ground_state": {"method": "r²SCAN", "program": "our DFT code", "energy_above_hull_meV_per_atom": 0, "magnetic_order": "none"}, "notes_on_the_results": {"notes": ["VASP then ran HSE06 on two of the defect's structures and on the perfect cell, with the atoms held. Those are the states that were stable in r²SCAN or might become so, and the hybrid hasn't tested any other charge. The valence-band top is the perfect cell's highest level, moved by r²SCAN's step from its k-point to the true top, and the gap of 1.3 eV is HSE06's by our DFT code. These values leave out spin–orbit coupling, which narrows the ground state's gap by 0.03 eV.", "As the Fermi level rises through the gap, the defect's charge goes from 0 to −1. (0/−1) is shallow: no deeper state of its hole was found, and a hydrogen-like model with a calculated band mass of 1 free-electron masses binds it by roughly 0.026 eV. No positive state was found to be stable in the gap.", "Counting from the valence-band top, the study from r²SCAN's energies, in the same gap, has (0/−1) shallow, about 0.026 eV from the valence-band top by a hydrogen-like model.", "At a charge of −1, its 4 nearest S (at first 2.28 Å away) move by under 0.05 Å on average.", "In HSE06 some of the charge is in a band at a charge of 0, so that state is left out.", "These further numbers aren't settled. A state at a charge of 0 isn't counted, since some of the charge is in a band. If it is counted, then by HSE06's own states, at 0 and −1, (0/−1) lies 0.06 eV above the valence-band top. The energy of so spread a hole depends on the cell. At its one k-point, the perfect crystal's highest filled level lies 0.14 eV below the valence-band top, and the hole gains up to 0.07 eV by exchange with itself."], "on_the_method": {"known_error": "This sort of defect wasn't checked systematically, but donors' levels deeper than 0.1 eV were 0.3 eV from measured ones on average, and anion vacancies' 0.5 eV."}}, "run_times": {"this_property": ["Our DFT code, r²SCAN single point (24 atoms, 24 k-points): 25 s on 4 vCPUs (Intel Xeon 6975P-C).", "Our DFT code, HSE06 single point with band energies (24 atoms, 54 k-points, bands at 3 k-points): 5.2 min on 32 vCPUs (Intel Xeon).", "Our DFT code, r²SCAN single point with band energies (24 atoms, 48 k-points, bands at 4 k-points): 47 s on 4 vCPUs (Intel Xeon).", "Our DFT code, r²SCAN DFPT Γ-point phonons, permittivity and Born charges with their ground state (24 atoms, 96 k-points, further k-points of its own for the field's response): 9.1 min on 16 vCPUs (Intel Xeon).", "pydefect, finite-size charge corrections, 6 runs: 2 to 3 s each on 4 vCPUs (AMD EPYC), summing to 14 s.", "Its runs, timed or not, include those on the perfect crystal, and the semilocal search for the defect's structures."]}}